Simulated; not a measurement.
{"formula": "ScZrSn", "space_group": "P4/nmm", "property": "magnetic ground state among collinear orders", "method": {"name": "r²SCAN", "program": "dft", "known_error": "On metals with no moment on V to Ni or in an f shell in our tests, it told rightly whether a magnet has a net moment or is an antiferromagnet in 4 of 7, gave moments to 7 of 18 that have no magnetic order, and made weak magnets' moments several times too large. Its competing phases and elements may have used any of our builds. Put on one zero, their energies agreed within 0.13 meV per atom in nine of ten, but about one magnetic run in fifty ended in another state."}, "notes": ["The values leave out spin–orbit coupling."], "structure": {"origin_choice": 2, "cell": {"a": 4.254, "c": 7.888}, "sites": [["Sc", "2c", 0.25, 0.25, 0.336], ["Zr", "2a", 0.75, 0.25, 0], ["Sn", "2c", 0.25, 0.25, 0.7175]], "relaxed_in": "r²SCAN", "starting_structure": "a calculated one from the Alexandria database"}, "values": {"magnetic_order": "none", "kind_of_order_is_decided_in_this_method": true, "net_moment_μB_per_formula_unit": 0.0}, "ground_state": {"method": "r²SCAN", "program": "dft", "energy_above_hull_meV_per_atom": 1}, "notes_on_the_results": {"notes": ["No lower state came from starting with parallel or opposed spins. The first, coarse run had moments, which died in the relaxation."]}}